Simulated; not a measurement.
{"formula": "CaMg14FeO16", "space_group": "P4/mmm", "property": "electric field gradients and quadrupole couplings", "method": {"name": "r²SCAN+U (U = 2.5 eV on Fe)", "program": "dft", "known_error": "In our tests on 74 crystals, none a known magnet or with a U, 83 quadrupole couplings lay typically 10% from the measured ones, but small ones can be far off, and in four salts with nearly degenerate d orbitals Fe's Mössbauer splittings were mostly 1.6 to 3 times too large."}, "notes": ["The gradients are for atoms at rest. Vzz is the tensor's principal value of largest size. A coupling is the size of eQVzz/h, for the isotope's tabulated quadrupole moment Q (Stone, IAEA, INDC(NDS)-0833, 2021). A site's number counts its element's sites in the structure's order.", "The remaining notes are on the crystal's structure and ground state.", "In our tests on oxides, the gap in r²SCAN with a U missed measured ones by 0.5 eV on average, and was about as often too wide as too narrow.", "r²SCAN+U can choose the wrong magnetic order, or give one to a crystal that really has none."], "caution": "The crystal's structure or ground state is in some doubt; see the notes after the results.", "structure": {"cell": {"a": 8.524, "c": 4.263}, "sites": [["Ca", "1a", 0, 0, 0], ["Mg", "2f", 0, 0.5, 0], ["Mg", "4j", 0.2535, 0.2535, 0], ["Mg", "4m", 0.2556, 0, 0.5], ["Mg", "4o", 0.248, 0.5, 0.5], ["Fe", "1c", 0.5, 0.5, 0], ["O", "1b", 0, 0, 0.5], ["O", "1d", 0.5, 0.5, 0.5], ["O", "2e", 0, 0.5, 0.5], ["O", "4k", 0.2507, 0.2507, 0.5], ["O", "4l", 0.2632, 0, 0], ["O", "4n", 0.2464, 0.5, 0]], "relaxed_in": "r²SCAN+U (U = 2.5 eV on Fe)", "starting_structure": "a calculated one from the Materials Project"}, "values": {"sites": {"Ca": {"Vzz_1e21_V_per_m2": -4.23, "asymmetry": 0.0, "isotope": "43Ca", "quadrupole_coupling_size_MHz": 4.17, "highest_NQR_line_MHz": 0.894}, "Mg1": {"Vzz_1e21_V_per_m2": -1.58, "asymmetry": 0.24, "Vzz_axis": "at right angles to c (towards a neighbouring O)", "isotope": "25Mg", "quadrupole_coupling_size_MHz": 7.59, "highest_NQR_line_MHz": 2.25}, "Mg2": {"Vzz_1e21_V_per_m2": -0.3, "asymmetry": 0.71, "Vzz_axis": "at right angles to c", "isotope": "25Mg", "quadrupole_coupling_size_MHz": 1.44, "highest_NQR_line_MHz": 0.399}, "Mg3": {"Vzz_1e21_V_per_m2": 0.129, "asymmetry": 0.14, "Vzz_axis": "at right angles to c (towards a neighbouring O)", "isotope": "25Mg", "quadrupole_coupling_size_MHz": 0.619, "highest_NQR_line_MHz": 0.185}, "Mg4": {"Vzz_1e21_V_per_m2": -0.121, "asymmetry": 0.76, "Vzz_axis": "at right angles to c (towards a neighbouring O)", "isotope": "25Mg", "quadrupole_coupling_size_MHz": 0.583, "highest_NQR_line_MHz": 0.16}, "Fe": {"Vzz_1e21_V_per_m2": 20.1, "asymmetry": 0.0}, "O1": {"Vzz_1e21_V_per_m2": -6.27, "asymmetry": 0.0, "isotope": "17O", "quadrupole_coupling_size_MHz": 3.88, "highest_NQR_line_MHz": 1.16}, "O2": {"Vzz_1e21_V_per_m2": 2.47, "asymmetry": 0.0, "isotope": "17O", "quadrupole_coupling_size_MHz": 1.53, "highest_NQR_line_MHz": 0.458}, "O3": {"Vzz_1e21_V_per_m2": 0.64, "asymmetry": 0.68, "isotope": "17O", "quadrupole_coupling_size_MHz": 0.398, "highest_NQR_line_MHz": 0.111}, "O4": {"Vzz_1e21_V_per_m2": 0.101, "asymmetry": 0.19, "isotope": "17O", "quadrupole_coupling_size_MHz": 0.063, "highest_NQR_line_MHz": 0.019}, "O5": {"Vzz_1e21_V_per_m2": -2.75, "asymmetry": 0.1, "isotope": "17O", "quadrupole_coupling_size_MHz": 1.7, "highest_NQR_line_MHz": 0.51}, "O6": {"Vzz_1e21_V_per_m2": -1.15, "asymmetry": 0.45, "isotope": "17O", "quadrupole_coupling_size_MHz": 0.713, "highest_NQR_line_MHz": 0.206}}}, "ground_state": {"method": "r²SCAN+U", "program": "dft", "energy_above_hull_meV_per_atom": 43, "magnetic_order": "antiferromagnetic"}, "notes_on_the_results": {"notes": ["The gradients are those of the magnetic state, whose order, uneven filling of the orbitals or slight distortion can give a site a gradient or an asymmetry that the structure's symmetry forbids. Where it makes a site's atoms differ, the largest is given. Vzz runs from −0.121 to −0.116 at Mg4. An NQR line leaves out the hyperfine field of that order, which would split it.", "The remaining notes are on the crystal's structure and ground state.", "The lowest calculated mixture of competing phases rests on the fitted energy of Fe, with which that metal's compounds are usually off by 0.1 eV for each of its atoms, and seldom by over 0.3. Alloys and other metal-rich compounds of Fe are left out in r²SCAN+U, and one of them might lower the mixture.", "The electrons with a U may settle in several states, and this is the lowest that a search found in this cell."]}, "run_times": {"this_property": ["r²SCAN+U single point with electric field gradients (64 atoms, 72 k-points, spin-polarised): 46 s on 16 vCPUs (AMD EPYC)."]}}